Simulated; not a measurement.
{"material": "amorphous Hf₆₉Al₃₁ oxide", "family": "amorphous high-κ oxides", "design": {"base": "Hf", "second": "Al", "second_percent": 31, "third": null, "third_percent": 0, "fourth": null, "fourth_percent": 0, "nitrogen": 0}, "nominal_atomic_percent": {"Al": 10.9, "Hf": 24.25, "O": 64.85}, "method": "One cell of this glass, which learned potentials quenched from the melt and DFT then relaxed. One cell's values scatter about the glass's. Springs kept the hot anions from pairing. So fast a quench leaves more disorder than a real glass has, and the composition may really crystallise or unmix. VASP then calculated the cells in r²SCAN+rVV10 at one k-point, without spin. A cell counts as relaxed if no force is over 0.15 eV/Å. A learned potential proposes how the ions follow a strain or a field, and directions in which it slides are pinned. That can leave one cell's modulus a fifth too high. The moduli are Voigt's averages, an upper bound. Neighbours are counted within 1.32 times the cation's usual distance to its three nearest anions, and their means are over the cations. The mean bond length averages each kind of bond's median. The formation energy is from the elements' crystals and molecules, whose runs had their own cutoff and k-meshes, with no correction. The electrons' responses are plain r²SCAN's. The spectrum is of independent electrons on a finer mesh, with the empty bands raised by HSE06's shift. Tauc's line is fitted where α is 30,000 to 200,000 per cm, and no gap is given where it ends well below the cells' lowest transitions. The index is at 633 nm, from ε∞ in a finite field, with that spectrum's dispersion.", "check_against_measurements": {"summary": "Against measurements on dense films and bulk glasses of oxides and oxynitrides, this method's mean error, and its root-mean-square error in a change, were: density 1% low and 5% (45 cases); Young's modulus 18% low and 21% (29 cases); index 1% high and 3% (34 cases); dielectric constant κ 3% low and 37% (76 cases); Tauc gap 13% low and 23% (31 cases, and 1 with no value). Over amorphous materials of all sorts, they were 1% high and 2% for 50 bond lengths, and 1% high and 13% for 53 coordination numbers. No formation energy or thermal conductivity was compared.", "properties": {"density": {"bar": "met", "least_change_taken_as_resolved": "12%"}, "Young's modulus": {"bar": "missed, with an error in a change of 21% (23% among films), against a bar of 11% and 64% for predicting no change", "least_change_taken_as_resolved": "26%"}, "refractive index": {"bar": "missed, with an error in a change of 4.1% among films, against a bar of 3.5% and 19% for predicting no change", "least_change_taken_as_resolved": "7%"}, "dielectric constant κ": {"bar": "missed, with an error in a change of 37% (45% among films), against a bar of 15% and 90% for predicting no change", "least_change_taken_as_resolved": "57%"}, "Tauc gap": {"bar": "missed, with an error in a change of 23%, against a bar of 9% and 39% for predicting no change", "least_change_taken_as_resolved": "26%"}, "mean bond length": {"bar": "missed, with an error in a change of 2.7% among films, against a bar of 2% and 22% for predicting no change", "least_change_taken_as_resolved": "4%"}, "mean coordination number": {"bar": "missed, with an error in a change of 13% (15% among films), against a bar of 10% and 69% for predicting no change", "least_change_taken_as_resolved": "17%"}}}, "atoms_in_the_cell": {"Al": 10, "Hf": 24, "O": 63}, "density_g_per_cm3": 8.123, "youngs_modulus_gpa": 158.536, "mean_coordination": 5.912, "mean_bond_length_angstrom": 2.037, "formation_energy_ev_per_atom": -3.596, "bulk_modulus_gpa": 145.812, "shear_modulus_gpa": 60.106, "failures": [], "structure_from_the_learned_potential": {"cubic_cell_side_angstrom": 10.46, "positions_angstrom": {"Al": [[2.519, 2.319, 8.216], [5.605, 10.118, 6.431], [3.459, 6.243, 0.825], [8.206, 7.632, 4.197], [5.586, 8.328, 2.07], [0.621, 7.083, 1.902], [5.398, 4.83, 1.413], [7.22, 0.314, 3.489], [0.331, 4.191, 2.437], [8.744, 1.513, 1.299]], "Hf": [[9.956, 0.243, 4.506], [9.876, 6.96, 9.357], [0.519, 6.933, 5.042], [5.665, 6.62, 5.856], [1.452, 1.287, 2.457], [7.315, 3.344, 3.767], [7.925, 1.732, 6.774], [5.144, 1.343, 1.726], [8.436, 8.539, 1.454], [2.668, 9.728, 7.132], [5.819, 9.874, 9.468], [5.604, 6.646, 9.206], [0.909, 3.704, 5.669], [2.859, 9.159, 0.292], [10.067, 3.0, 8.921], [5.832, 3.033, 9.401], [8.296, 8.84, 7.17], [8.399, 4.859, 0.918], [3.282, 5.364, 4.179], [0.057, 10.43, 9.702], [2.666, 5.684, 7.934], [4.091, 1.775, 4.901], [8.3, 4.997, 6.998], [2.974, 8.873, 3.98]], "O": [[3.703, 5.133, 2.192], [0.613, 1.98, 4.645], [8.245, 6.806, 0.327], [1.098, 4.812, 3.874], [9.258, 0.131, 6.389], [1.219, 9.945, 3.731], [6.862, 4.742, 2.337], [4.275, 6.854, 7.471], [7.541, 3.624, 5.666], [4.522, 9.92, 7.823], [8.039, 1.406, 4.61], [7.583, 6.308, 5.263], [5.776, 1.377, 5.993], [7.245, 1.621, 2.207], [7.018, 7.646, 2.862], [6.552, 8.713, 5.814], [4.154, 7.295, 4.552], [6.754, 8.205, 8.646], [9.268, 1.219, 8.717], [3.41, 1.088, 3.05], [10.045, 5.328, 5.865], [0.007, 5.486, 1.235], [4.189, 0.219, 0.323], [7.008, 0.048, 7.703], [1.224, 1.822, 9.332], [9.67, 7.197, 3.137], [9.703, 3.055, 6.911], [5.221, 6.672, 1.035], [7.432, 3.158, 8.169], [10.314, 8.201, 0.669], [1.79, 8.45, 5.84], [3.971, 10.069, 5.355], [2.453, 1.21, 6.836], [6.582, 9.086, 0.765], [1.776, 7.19, 3.403], [9.325, 4.934, 9.114], [3.81, 8.685, 2.148], [8.988, 2.952, 0.299], [9.435, 8.266, 5.432], [1.365, 3.043, 1.699], [3.747, 5.492, 9.701], [2.135, 5.763, 5.931], [9.888, 1.183, 2.585], [8.814, 6.909, 7.648], [2.954, 3.397, 5.079], [8.497, 9.569, 3.387], [5.715, 10.112, 3.018], [4.959, 3.162, 0.899], [9.655, 8.936, 8.694], [1.635, 3.826, 7.74], [1.403, 0.04, 0.902], [6.343, 1.287, 10.18], [9.076, 3.869, 2.772], [2.099, 7.265, 0.818], [5.075, 4.984, 4.924], [8.918, 10.384, 0.563], [4.365, 8.276, 9.773], [6.419, 5.636, 7.584], [1.229, 6.709, 8.603], [4.15, 2.809, 8.463], [6.477, 4.842, 10.245], [5.425, 2.521, 3.586], [1.847, 9.549, 8.947]]}}, "structure_relaxed_by_dft": {"cubic_cell_side_angstrom": 10.437, "positions_angstrom": {"Al": [[2.517, 2.31, 8.203], [5.588, 10.094, 6.424], [3.448, 6.232, 0.806], [8.184, 7.616, 4.185], [5.565, 8.3, 2.067], [0.628, 7.084, 1.888], [5.375, 4.82, 1.402], [7.187, 0.325, 3.504], [0.325, 4.19, 2.427], [8.704, 1.513, 1.298]], "Hf": [[9.926, 0.222, 4.497], [9.859, 6.943, 9.335], [0.521, 6.917, 5.02], [5.659, 6.608, 5.831], [1.432, 1.291, 2.467], [7.275, 3.353, 3.771], [7.91, 1.73, 6.765], [5.124, 1.335, 1.73], [8.414, 8.524, 1.461], [2.666, 9.693, 7.113], [5.814, 9.859, 9.452], [5.605, 6.638, 9.182], [0.908, 3.691, 5.658], [2.848, 9.146, 0.271], [10.043, 2.987, 8.9], [5.827, 3.029, 9.39], [8.284, 8.821, 7.159], [8.372, 4.852, 0.921], [3.279, 5.353, 4.161], [0.05, 10.399, 9.699], [2.676, 5.664, 7.902], [4.07, 1.765, 4.911], [8.293, 4.983, 6.993], [2.975, 8.866, 3.955]], "O": [[3.688, 5.119, 2.174], [0.633, 1.966, 4.615], [8.228, 6.795, 0.32], [1.094, 4.81, 3.863], [9.24, 0.131, 6.384], [1.205, 9.906, 3.713], [6.83, 4.73, 2.33], [4.269, 6.854, 7.437], [7.52, 3.615, 5.675], [4.512, 9.896, 7.82], [8.027, 1.415, 4.609], [7.579, 6.288, 5.244], [5.768, 1.369, 5.978], [7.219, 1.627, 2.219], [6.991, 7.62, 2.866], [6.534, 8.69, 5.812], [4.149, 7.28, 4.528], [6.764, 8.192, 8.641], [9.246, 1.206, 8.704], [3.386, 1.058, 3.069], [10.033, 5.312, 5.86], [0.005, 5.488, 1.227], [4.184, 0.218, 0.31], [6.986, 0.054, 7.692], [1.225, 1.811, 9.314], [9.649, 7.203, 3.113], [9.689, 3.038, 6.891], [5.21, 6.654, 1.027], [7.44, 3.149, 8.175], [10.294, 8.205, 0.66], [1.784, 8.426, 5.819], [3.971, 10.034, 5.355], [2.462, 1.209, 6.811], [6.56, 9.062, 0.771], [1.779, 7.18, 3.381], [9.313, 4.925, 9.088], [3.796, 8.662, 2.124], [8.973, 2.946, 0.307], [9.414, 8.254, 5.413], [1.36, 3.044, 1.687], [3.75, 5.467, 9.668], [2.135, 5.756, 5.903], [9.849, 1.18, 2.584], [8.804, 6.895, 7.623], [2.951, 3.402, 5.07], [8.456, 9.548, 3.393], [5.688, 10.091, 3.016], [4.946, 3.152, 0.897], [9.631, 8.912, 8.678], [1.64, 3.815, 7.721], [1.402, 0.037, 0.911], [6.344, 1.287, 10.179], [9.051, 3.876, 2.774], [2.09, 7.252, 0.799], [5.084, 4.962, 4.898], [8.883, 10.362, 0.57], [4.358, 8.249, 9.745], [6.408, 5.626, 7.566], [1.239, 6.691, 8.574], [4.153, 2.804, 8.426], [6.471, 4.83, 10.223], [5.398, 2.505, 3.589], [1.834, 9.533, 8.917]]}}, "run_times": ["melt and quench on the learned potential PET-MAD-S 1.6 (with VASP's single points, to correct its pressure), 6 runs (97 to 102 atoms): 4,498 to 11,721 s each on 4 vCPUs (AMD EPYC).", "r²SCAN+rVV10 relaxation in VASP, 6 runs (97 to 102 atoms): 195 to 548 s each on 16 vCPUs (AMD EPYC).", "r²SCAN response to a field in VASP, 4 runs (97 to 102 atoms): 680 to 2,172 s each on 16 vCPUs (AMD EPYC, Intel Xeon).", "r²SCAN+rVV10 force constants in VASP, 4 runs (97 to 102 atoms): 450 to 761 s each on 16 vCPUs (AMD EPYC, Intel Xeon).", "r²SCAN+rVV10 elastic constants in VASP, 6 runs (97 to 102 atoms): 684 to 2,254 s each on 16 vCPUs (AMD EPYC, Intel Xeon).", "HSE06 levels in VASP, 4 runs (97 to 102 atoms): 152 to 263 s each on 16 vCPUs (AMD EPYC, Intel Xeon).", "r²SCAN optical spectrum in VASP, 4 runs (97 to 102 atoms): 457 to 1,112 s each on 16 vCPUs (AMD EPYC)."]}